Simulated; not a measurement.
{"formula": "LaGaO2S", "space_group": "P4mm", "property": "effective masses", "method": {"name": "r²SCAN without spin–orbit coupling or phonons, as the bare bands' conductivity masses, averaged over each edge's carriers at 300 K", "program": "The DFT code and BoltzTraP2 26.3.1", "known_error": "In our tests against HSE06 with spin–orbit coupling, r²SCAN's mean masses were 8% off for the electrons of 12 semiconductors and 13% off for the holes of nine, which were mostly too light."}, "notes": ["A carrier's mass is the harmonic mean over directions.", "The distance to the next band is the least at one k-point, among the states within 0.1 eV of the edge.", "The remaining notes are on the crystal's structure and ground state.", "The gap in r²SCAN is typically 20 to 30% too narrow, by our tests."], "structure": {"cell": {"a": 3.858, "c": 5.664}, "sites": [["La", "1a", 0, 0, 0], ["Ga", "1b", 0.5, 0.5, 0.3632], ["O", "2c", 0.5, 0, 0.2541], ["S", "1b", 0.5, 0.5, 0.7605]], "relaxed_in": "r²SCAN", "starting_structure": "a calculated one from the Open Quantum Materials Database"}, "values": {"electron_mass_mₑ": 0.25, "electron_masses_by_direction_mₑ": {"in the ab plane": 0.28, "along c": 0.21}, "electron_density_of_states_mass_mₑ": 0.25, "effective_density_of_conduction_states_at_300_K_per_cm3": 3.1e+18, "conduction_bottom_at": "Γ", "distance_to_the_next_conduction_band_eV": 1.87, "hole_mass_mₑ": 1.6, "hole_masses_by_direction_mₑ": {"in the ab plane": 1.1, "along c": 31}, "hole_density_of_states_mass_mₑ": 4.4, "effective_density_of_valence_states_at_300_K_per_cm3": 2.3e+20, "valence_top_at": "Γ", "distance_to_the_next_valence_band_eV": 0.0}, "ground_state": {"method": "r²SCAN", "program": "dft", "energy_above_hull_meV_per_atom": 80, "magnetic_order": "none"}, "notes_on_the_results": {"notes": ["Two bands meet at the valence top, to within 5 meV."]}, "run_times": {"this_property": ["r²SCAN single point with band energies, 7 runs (5 atoms, 100 k-points): from 6 s (bands at 1 k-point) to 14 s (bands at 320 k-points) on 4 vCPUs (AMD EPYC), summing to 76 s.", "BoltzTraP2, band interpolation and Boltzmann transport (5 atoms, 3 bands, 413 irreducible k-points): 30 s on 4 vCPUs (AMD EPYC).", "Together these used 7.1 vCPU-minutes."]}}